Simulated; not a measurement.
{"formula": "Ti6VO12", "space_group": "P-1", "property": "electric field gradients and quadrupole couplings", "method": {"name": "r²SCAN+U (U = 1.4 eV on Ti and 1 eV on V)", "program": "dft", "known_error": "In our tests on 74 crystals, none a known magnet or with a U, 83 quadrupole couplings lay typically 10% from the measured ones, but small ones can be far off, and in four salts with nearly degenerate d orbitals Fe's Mössbauer splittings were mostly 1.6 to 3 times too large."}, "notes": ["The gradients are for atoms at rest. Vzz is the tensor's principal value of largest size. A coupling is the size of eQVzz/h, for the isotope's tabulated quadrupole moment Q (Stone, IAEA, INDC(NDS)-0833, 2021). A site's number counts its element's sites in the structure's order.", "The gradients are those of the magnetic state, whose order, uneven filling of the orbitals or slight distortion can give a site a gradient or an asymmetry that the structure's symmetry forbids. Where it makes a site's atoms differ, the largest is given. An NQR line leaves out the hyperfine field of that order, which would split it.", "The remaining notes are on the crystal's structure and ground state.", "In our tests on oxides, the gap in r²SCAN with a U missed measured ones by 0.5 eV on average, and was about as often too wide as too narrow.", "r²SCAN+U can choose the wrong magnetic order, or give one to a crystal that really has none.", "With a U, an order of the d orbitals can distort a crystal far more than it really does."], "caution": "Some of these results are doubtful; see the notes after them.", "structure": {"cell": {"a": 5.757, "b": 7.556, "c": 9.213, "alpha": 92.82, "beta": 90.02, "gamma": 104.42}, "sites": [["Ti", "2i", 0.1507, 0.468, 0.1348], ["Ti", "2i", 0.1541, 0.9677, 0.6369], ["Ti", "2i", 0.3033, 0.3683, 0.758], ["Ti", "2i", 0.3053, 0.8735, 0.2611], ["Ti", "2i", 0.3875, 0.284, 0.4161], ["Ti", "2i", 0.3883, 0.7801, 0.9158], ["V", "1a", 0, 0, 0], ["V", "1g", 0, 0.5, 0.5], ["O", "2i", 0.038, 0.2752, 0.3981], ["O", "2i", 0.0414, 0.7765, 0.8982], ["O", "2i", 0.0895, 0.1167, 0.8002], ["O", "2i", 0.0915, 0.6257, 0.2996], ["O", "2i", 0.1809, 0.9908, 0.4237], ["O", "2i", 0.1829, 0.4939, 0.9269], ["O", "2i", 0.317, 0.0084, 0.082], ["O", "2i", 0.318, 0.5106, 0.5774], ["O", "2i", 0.4093, 0.3796, 0.2005], ["O", "2i", 0.4163, 0.8795, 0.7011], ["O", "2i", 0.4277, 0.7065, 0.1213], ["O", "2i", 0.4413, 0.194, 0.6181]], "relaxed_in": "r²SCAN+U (U = 1.4 eV on Ti and 1 eV on V)", "starting_structure": "a calculated one from the Alexandria database"}, "values": {"sites": {"Ti1": {"Vzz_1e21_V_per_m2": 4.61, "asymmetry": 0.65, "isotope": "49Ti", "quadrupole_coupling_size_MHz": 27.5, "highest_NQR_line_MHz": 5.63}, "Ti2": {"Vzz_1e21_V_per_m2": 4.56, "asymmetry": 0.82, "isotope": "49Ti", "quadrupole_coupling_size_MHz": 27.3, "highest_NQR_line_MHz": 5.42}, "Ti3": {"Vzz_1e21_V_per_m2": -6.75, "asymmetry": 0.94, "isotope": "49Ti", "quadrupole_coupling_size_MHz": 40.3, "highest_NQR_line_MHz": 7.83}, "Ti4": {"Vzz_1e21_V_per_m2": 5.82, "asymmetry": 0.54, "isotope": "49Ti", "quadrupole_coupling_size_MHz": 34.8, "highest_NQR_line_MHz": 7.23}, "Ti5": {"Vzz_1e21_V_per_m2": 5.17, "asymmetry": 0.74, "isotope": "49Ti", "quadrupole_coupling_size_MHz": 30.9, "highest_NQR_line_MHz": 6.24}, "Ti6": {"Vzz_1e21_V_per_m2": 5.8, "asymmetry": 0.8, "isotope": "49Ti", "quadrupole_coupling_size_MHz": 34.7, "highest_NQR_line_MHz": 6.93}, "V1": {"Vzz_1e21_V_per_m2": -4.7, "asymmetry": 0.9, "Vzz_axis": "at 81° to its shortest bond (to O)", "isotope": "51V", "quadrupole_coupling_size_MHz": 5.9, "highest_NQR_line_MHz": 1.15}, "V2": {"Vzz_1e21_V_per_m2": -3.59, "asymmetry": 0.96, "Vzz_axis": "at 70° to its shortest bond (to O)", "isotope": "51V", "quadrupole_coupling_size_MHz": 4.52, "highest_NQR_line_MHz": 0.872}, "O1": {"Vzz_1e21_V_per_m2": -2.14, "asymmetry": 0.62, "isotope": "17O", "quadrupole_coupling_size_MHz": 1.33, "highest_NQR_line_MHz": 0.374}, "O2": {"Vzz_1e21_V_per_m2": -2.35, "asymmetry": 0.38, "isotope": "17O", "quadrupole_coupling_size_MHz": 1.45, "highest_NQR_line_MHz": 0.424}, "O3": {"Vzz_1e21_V_per_m2": 1.46, "asymmetry": 0.75, "isotope": "17O", "quadrupole_coupling_size_MHz": 0.901, "highest_NQR_line_MHz": 0.249}, "O4": {"Vzz_1e21_V_per_m2": -2.47, "asymmetry": 0.19, "isotope": "17O", "quadrupole_coupling_size_MHz": 1.53, "highest_NQR_line_MHz": 0.455}, "O5": {"Vzz_1e21_V_per_m2": -2.5, "asymmetry": 0.73, "isotope": "17O", "quadrupole_coupling_size_MHz": 1.55, "highest_NQR_line_MHz": 0.428}, "O6": {"Vzz_1e21_V_per_m2": 2.72, "asymmetry": 0.84, "isotope": "17O", "quadrupole_coupling_size_MHz": 1.68, "highest_NQR_line_MHz": 0.457}, "O7": {"Vzz_1e21_V_per_m2": 1.81, "asymmetry": 0.99, "isotope": "17O", "quadrupole_coupling_size_MHz": 1.12, "highest_NQR_line_MHz": 0.298}, "O8": {"Vzz_1e21_V_per_m2": -1.15, "asymmetry": 0.62, "isotope": "17O", "quadrupole_coupling_size_MHz": 0.71, "highest_NQR_line_MHz": 0.2}, "O9": {"Vzz_1e21_V_per_m2": -1.74, "asymmetry": 0.79, "isotope": "17O", "quadrupole_coupling_size_MHz": 1.07, "highest_NQR_line_MHz": 0.294}, "O10": {"Vzz_1e21_V_per_m2": -1.65, "asymmetry": 0.75, "isotope": "17O", "quadrupole_coupling_size_MHz": 1.02, "highest_NQR_line_MHz": 0.282}, "O11": {"Vzz_1e21_V_per_m2": 2.26, "asymmetry": 0.15, "isotope": "17O", "quadrupole_coupling_size_MHz": 1.4, "highest_NQR_line_MHz": 0.418}, "O12": {"Vzz_1e21_V_per_m2": 2.77, "asymmetry": 0.81, "isotope": "17O", "quadrupole_coupling_size_MHz": 1.71, "highest_NQR_line_MHz": 0.468}}}, "ground_state": {"method": "r²SCAN+U", "program": "dft", "energy_above_hull_meV_per_atom": 36, "magnetic_order": "ferromagnetic"}, "notes_on_the_results": {"notes": ["By Löwdin's projections, V1's d orbitals hold 3.26 electrons, and dxy + dx²−y² − (dxz + dyz)/2 − dz² is −0.62, with z along the axis of Vzz; V2's d orbitals hold 3.26 electrons, and dxy + dx²−y² − (dxz + dyz)/2 − dz² is −0.50, with z along the axis of Vzz. These counts move charge from anions to cations, so they compare only between sites with like neighbours, and to about 0.03 electron. A positive imbalance makes Vzz more positive, but uneven p orbitals, which aren't counted, often outweigh it.", "Where the asymmetry is near 1, Vzz's sign and axis say little.", "The remaining notes are on the crystal's structure and ground state.", "The crystal's relaxation began in space group R-3 with 19 atoms in the primitive cell, and didn't keep that symmetry.", "The electrons with a U may settle in several states, and this is the lowest that a search found in this cell."]}, "run_times": {"this_property": ["r²SCAN+U single point with electric field gradients (38 atoms, 105 k-points, spin-polarised): 1.9 min on 16 vCPUs (AMD EPYC).", "r²SCAN+U single point (38 atoms, 105 k-points, spin-polarised): 2.0 min on 16 vCPUs (AMD EPYC).", "Together these used 62 vCPU-minutes."]}}